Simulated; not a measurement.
{"formula": "HgCdTe2", "space_group": "Pmn2_1", "property": "Bader charges", "method": {"name": "r²SCAN+rVV10, with Bader's analysis of the density", "program": "our DFT code", "known_error": "In our tests on over 100 crystals, our DFT code's and VASP's mean charges of an element differed by 0.01 e in the median, and by about 0.3 e at most, in perchlorates, where our DFT code's match a calculation with all the electrons."}, "notes": ["Sites are numbered by element in the order of the structure's list, and are given only where an element's atoms differ by 0.05 e or more.", "A Bader charge is not an oxidation state: in a salt it's usually smaller, and in an alloy it also counts how the atoms share the space.", "Our own script averages the atoms' charges, and gives any maximum of the density on a bond between two like atoms of a non-metal or metalloid to those atoms.", "The values leave out spin–orbit coupling.", "The remaining notes are on the crystal's structure and ground state.", "The ground state's two gaps alone don't show whether spin–orbit coupling has inverted the bands.", "With spin–orbit coupling a gap in r²SCAN+rVV10 is usually too narrow, unless the bands are inverted, so it needn't be nearer the real one than the gap without."], "caution": "The crystal's structure or ground state is in some doubt; see the notes after the results.", "structure": {"cell": {"a": 4.604, "b": 7.965, "c": 7.568}, "sites": [["Hg", "2a", 0, 0.0829, 0], ["Cd", "2a", 0, 0.4177, 0.4997], ["Te", "2a", 0, 0.0841, 0.3739], ["Te", "2a", 0, 0.4173, 0.8729]], "relaxed_in": "r²SCAN+rVV10", "starting_structure": "a calculated one from the Alexandria database"}, "values": {"mean_charges_e": {"Hg": 0.18, "Cd": 0.6, "Te": -0.39}, "charges_of_unlike_sites_e": {"Te1": -0.28, "Te2": -0.5}, "mean_basin_volumes_Å3": {"Hg": 29.7, "Cd": 24.6, "Te": 42.1}}, "ground_state": {"method": "r²SCAN+rVV10", "program": "our DFT code", "energy_above_hull_meV_per_atom": 9, "magnetic_order": "none"}, "notes_on_the_results": {"notes": ["The remaining notes are on the crystal's structure and ground state.", "In r²SCAN+rVV10, a gap as narrow as this crystal's is often half the real one, or less."]}, "run_times": {"this_property": ["Our DFT code, r²SCAN+rVV10 single point with Bader charges (8 atoms, 144 k-points): 33 s on 4 vCPUs (AMD EPYC)."]}}